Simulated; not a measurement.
{"formula": "Ra3CdGe2O8", "space_group": "P-3m1", "property": "spin–orbit splittings at the band edges", "method": {"name": "r²SCAN with spin–orbit coupling", "program": "dft", "known_error": "In our tests on 11 semiconductors with no atom heavier than tellurium, r²SCAN's split-off energies were typically 5% under the measured ones (in Carrier and Wei, arXiv:cond-mat/0403409), while its gaps are usually too narrow, and its spin splittings have had only one test against measurement (Sakano et al., arXiv:1205.3005)."}, "notes": ["The bands, and so the gap, were made self-consistent with spin–orbit coupling, with no atom moved.", "The crystal has an inversion, which with time reversal keeps every level twofold, so no band's spins are split.", "The remaining notes are on the crystal's structure and ground state.", "Nearly all the compounds of Ra from which the hull is built are copies of like elements' compounds, so a missing competing phase is likelier than usual.", "The gap in r²SCAN is typically 20 to 30% too narrow, by our tests."], "structure": {"cell": {"a": 5.937, "c": 7.659}, "sites": [["Ra", "1a", 0, 0, 0], ["Ra", "2d", "1/3", "2/3", 0.3361], ["Cd", "1b", 0, 0, 0.5], ["Ge", "2d", "1/3", "2/3", 0.7786], ["O", "2d", "1/3", "2/3", 1.0032], ["O", "6i", 0.1739, 0.8261, 0.6896]], "relaxed_in": "r²SCAN", "starting_structure": "a guess, made by putting other elements into another crystal's structure, with its cell estimated from like compounds, by learned potentials and a fit to DFT's volumes"}, "values": {"r²SCAN_gap_without_the_coupling_eV": 3.46, "r²SCAN_gap_with_the_coupling_eV": 3.45, "valence_top_at": "A", "conduction_bottom_at": "Γ", "valence_spin_splitting_meV": 0, "valence_spin_splitting_coefficient_α_eV_Å": 0, "conduction_spin_splitting_meV": 0, "conduction_spin_splitting_coefficient_α_eV_Å": 0}, "ground_state": {"method": "r²SCAN", "program": "dft", "energy_above_hull_meV_per_atom": 7, "magnetic_order": "none"}, "notes_on_the_results": {"notes": ["Without the coupling, neither edge is a threefold level that lies clear of the other bands, so no split-off energy is given."]}, "run_times": {"this_property": ["r²SCAN+SOC single point with band energies (14 atoms, 48 k-points, with a search for the band edges over many further k-points): 3.6 min on 16 vCPUs (Intel Xeon)."]}}